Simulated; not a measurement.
{"formula": "Cu3CdTi4O12", "space_group": "Im-3", "property": "orbital make-up of the electronic states", "method": {"name": "r²SCAN+U (U = 3 eV on Cu and 1.4 eV on Ti), with Löwdin's projections of the states", "program": "our DFT code", "known_error": "In our tests on eleven compounds of Cr to Ni, VASP's U, which acts on other orbitals than our DFT code's, gave the d states 1 to 9 points more of the valence edge, in one made the lowest empty state another band's, and moved the d states' centre up by up to 0.4 eV and the anion's p down by up to 0.6 in the five where those were compared, while another choice of orbitals often changes a share by 10 to 60% of itself."}, "notes": ["Our DFT code projects the states on free atoms' orbitals, made orthogonal by Löwdin's method, and our own script averages over energy, so counts and shares are approximate.", "A shell's centre is the mean energy of the middle 80% of its filled states, over all its element's atoms, and its marks are the means around their 10% and 90% points. Its count includes its share of the bonds, so a formally empty shell has one too.", "What a shell has below the lowest energy that is counted, as in the 2s bands of N, O and F, is left out, so its count can be short.", "In our tests against measurement (in arXiv:1505.05245 and arXiv:2007.11150), r²SCAN put the d states of Zn and Cd 1.6 to 3.2 eV too high.", "Energies are from the valence-band top, and states are counted down to −12 eV, or −17 for Cd 4d. A shell may have gaps between its marks, so its centre is a mean and needn't be a level. Weight in a distant band can pull a mark far out, and the centre too.", "The U lowers the filled states of the shell that it acts on and raises the empty ones, so these figures depend on its size.", "The shares of the highest filled and the lowest empty state are means over any states that are degenerate with them. Those within 0.3 eV can differ, since a flatter band nearby can outweigh that state.", "The rest of the states lies in shells that aren't named, such as most elements' outer s, or in no orbital, as between the atoms. Most metals' empty p shells aren't projected on, so their neighbours' counts and shares take in part of that weight.", "The remaining notes are on the crystal's structure and ground state.", "In our tests on ten oxides and oxychlorides of divalent Cu, the gap in r²SCAN with a U missed measured ones by 0.4 eV on average, and was from 1.0 too narrow to 0.4 too wide.", "r²SCAN+U can choose the wrong magnetic order, or give one to a crystal that really has none."], "caution": "The crystal's structure or ground state is in some doubt; see the notes after the results.", "values": {"filled_shells": {"Cu 3d": {"electrons_per_atom": 9.2, "centre_eV": -3.38, "lower_mark_eV": -5.4, "upper_mark_eV": -1.5}, "Cd 4d": {"electrons_per_atom": 10.0, "centre_eV": -7.29, "lower_mark_eV": -7.4, "upper_mark_eV": -6.4}, "Ti 3d": {"electrons_per_atom": 1.9, "centre_eV": -3.64, "lower_mark_eV": -5.4, "upper_mark_eV": -1.2}, "O 2p": {"electrons_per_atom": 5.0, "centre_eV": -2.84, "lower_mark_eV": -5.2, "upper_mark_eV": -0.8}}, "shares_within_0.3_eV_of_the_valence_band_top_percent": {"O 2p": 72, "Cu 3d": 18, "Ti 3d": 7, "the rest": 3}, "shares_within_0.3_eV_of_the_conduction_band_bottom_percent": {"Cu 3d": 51, "Ti 3d": 29, "O 2p": 17, "the rest": 3}, "shares_of_the_highest_filled_state_percent": {"O 2p": 76, "Cu 3d": 17, "Ti 3d": 4, "the rest": 2}, "shares_of_the_lowest_empty_state_percent": {"Cu 3d": 50, "Ti 3d": 38, "O 2p": 9, "the rest": 3}}, "structure": {"cell": {"a": 7.397}, "sites": [["Cu", "6b", 0, 0.5, 0.5], ["Cd", "2a", 0, 0, 0], ["Ti", "8c", 0.25, 0.25, 0.25], ["O", "24g", 0, 0.179, 0.3042]], "relaxed_in": "r²SCAN+U (U = 3 eV on Cu and 1.4 eV on Ti)", "starting_structure": "a measured one from the Crystallography Open Database"}, "ground_state": {"method": "r²SCAN+U", "program": "our DFT code", "energy_above_hull_meV_per_atom": 25, "magnetic_order": "antiferromagnetic"}, "notes_on_the_results": {"notes": ["The remaining notes are on the crystal's structure and ground state.", "The electrons with a U may settle in several states, and this is the lowest that a search found in this cell."]}, "run_times": {"this_property": ["Our DFT code, r²SCAN+U single point with density of states (40 atoms, 4×4×4 k-mesh, 8×8×8 k-mesh for the density of states, spin-polarised): 68 s on 16 vCPUs (AMD EPYC)."]}}